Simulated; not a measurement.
{"formula": "SrPoO3", "space_group": "P2_1/c", "property": "relaxed structure and formation energy", "method": {"name": "r²SCAN", "program": "our DFT code", "known_error": "On oxides and halides in our tests, it missed measured formation enthalpies by 0.07 eV per atom and volumes by 1% on average."}, "notes": ["DFT took every step of the relaxation. No distortion of lower symmetry was looked for, except any that an order of spins or orbitals brings, so the crystal may be unstable against one.", "The values with spin–orbit coupling rest on a further run, with no atom moved. All the others leave it out. In our tests on six compounds, our DFT code and VASP differed by 0.01 eV per atom on average in the coupling's effect on the formation energy.", "The hull is built from a list of measured and predicted phases of these elements, in the same method. Most of those were relaxed by a learned potential and then loosely by DFT, which in a few left the potential's cell as it was.", "Without spin–orbit coupling, which lowers free atoms of Tl, Pb, Bi and Po, the cohesive energy is too high.", "The density takes Po's mass number as 209.", "A label such as O1 counts that element's sites, in the structure's order.", "Nearly all the compounds of Po from which the hull is built are copies of like elements' compounds, so a missing competing phase is likelier than usual.", "Polonium has no stable isotope, so this crystal is radioactive.", "Without spin–orbit coupling, the gap in r²SCAN of a compound of Pb, Bi or Po can be far wider than the real one, as it is in PbTe and Bi₂Te₃.", "With spin–orbit coupling a gap in r²SCAN is usually too narrow, so it needn't be nearer the real one than the gap without."], "caution": "Some of these results are doubtful; see the notes after them.", "values": {"formation_energy_eV_per_atom": -1.956, "energy_above_hull_meV_per_atom": 0, "cohesive_energy_eV_per_atom": 4.45, "band_gap_eV": 3.87, "gap_is_direct": false, "least_direct_gap_eV": 3.89, "density_g_per_cm3": 6.57, "volume_Å3_per_atom": 17.41, "magnetic_order": "none", "formation_energy_with_spin_orbit_eV_per_atom": -1.846, "band_gap_with_spin_orbit_eV": 3.47, "least_direct_gap_with_spin_orbit_eV": 3.47, "dimensions_of_bonding": 3, "is_polar": false, "nearest_neighbours_Å": {"Po–O": 2.0, "Sr–O": 2.52}, "neighbours": {"Sr": "7 O at 2.52 to 2.91 Å", "Po": "4 O (3 at 2.00 to 2.02 and 1 at 2.69 Å) [PoO₄, all to one side, with angles of 76 to 153°; 2 more O at 2.96 to 3.02 Å]", "O1": "1 Po at 2.02 Å and 3 Sr (1 at 2.52, 1 at 2.53 and 1 at 2.66 Å)", "O2": "2 Po at 2.01 and 2.69 Å and 2 Sr at 2.57 and 2.58 Å", "O3": "1 Po at 2.00 Å and 2 Sr at 2.61 and 2.91 Å"}, "shortest_distances_of_other_pairs_Å": {"Sr–Po": 3.48, "Po–Po": 3.71, "Sr–Sr": 3.93}, "lowest_mixture_of_other_formulas": [{"formula": "Sr3Po4O11", "space_group": "P-1", "share_of_atoms": 0.72, "formation_energy_eV_per_atom": -1.828, "structure_is_by_analogy": true}, {"formula": "Sr2PoO4", "space_group": "Pbam", "share_of_atoms": 0.28, "formation_energy_eV_per_atom": -2.263, "structure_is_by_analogy": true}], "energy_above_that_mixture_meV_per_atom": -6}, "structure": {"cell": {"a": 6.877, "b": 7.143, "c": 8.421, "beta": 122.65}, "sites": [["Sr", "4e", 0.1167, 0.121, 0.3578], ["Po", "4e", 0.391, 0.6801, 0.5923], ["O", "4e", 0.0775, 0.698, 0.9687], ["O", "4e", 0.2513, 0.0363, 0.9129], ["O", "4e", 0.4121, 0.5718, 0.8206]], "relaxed_in": "r²SCAN", "before_relaxation": {"source": "a guess, made by putting other elements into another crystal's structure, with its cell estimated from like compounds, by learned potentials and a fit to DFT's volumes", "space_group": "P2_1/c", "cell": {"a": 6.75, "b": 7.045, "c": 8.459, "beta": 122.52}, "sites": [["Sr", "4e", 0.1116, 0.1217, 0.3557], ["Po", "4e", 0.3989, 0.686, 0.5938], ["O", "4e", 0.0724, 0.6974, 0.9644], ["O", "4e", 0.2556, 0.0331, 0.9104], ["O", "4e", 0.4112, 0.5754, 0.8202]]}}, "notes_on_the_results": {"notes": ["Through its 7 O, Sr shares edges with 4 Sr and 1 Po, and corners with 2 Sr and 7 Po. Through its 4 O, Po shares edges with 1 Sr and 1 Po, and corners with 7 Sr.", "Started from a learned potential's guess instead, DFT relaxes the crystal into another form, which isn't clearly lower.", "The formation energy is relative to fcc Sr (ferromagnetic in r²SCAN, unlike the real metal; the moments lower that metal by about 8 meV per Sr atom), simple cubic Po and O₂ molecules.", "Another structure of this formula, one built by analogy with a form of SrTeO₃, in space group C2, lies 16 meV per atom above the crystal.", "The relaxed crystal is itself among the listed phases, one built by analogy with a form of SrTeO₃.", "No moments survive from a start with parallel spins.", "The band gap is indirect, from a point near k = (0.28, 0, −0.03) to the zone-boundary point k = (0.5, 0, 0). At their nearest, the two edges' k-points lie 0.26 Å⁻¹ apart. The least direct gap lies at the zone-boundary point k = (0.5, 0, 0). Here k is in the reciprocal axes of the conventional cell."]}, "run_times": {"relaxation_and_ground_state": ["The learned potential PET-MAD, first guess at the structure, which DFT may not use (20 atoms): 12 s on 4 vCPUs (AMD EPYC).", "Our DFT code, r²SCAN single point, 3 runs (20 atoms): from 23 s (3×3×3 k-mesh) to 93 s (24 k-points, spin-polarised) on 4 vCPUs (Intel Xeon), summing to 3.3 min.", "Our DFT code, r²SCAN single point, 2 runs (20 atoms, 120 k-points): 11 to 16 s each on 16 vCPUs (Intel Xeon).", "Our DFT code, r²SCAN relaxation, 3 runs (20 atoms): from 34 s (3×3×3 k-mesh, 7 steps) to 1.9 min (30 k-points, 14 steps) on 16 vCPUs (Intel Xeon), summing to 3.7 min.", "Our DFT code, r²SCAN single point with band energies, 2 runs (20 atoms, 24 k-points): 14 s (bands at 42 k-points) and 36 s (bands at 85 k-points) on 16 vCPUs (Intel Xeon).", "Our DFT code, r²SCAN single point with band energies (20 atoms, 24 k-points, bands at 10 k-points): 32 s on 4 vCPUs (Intel Xeon).", "Our DFT code, r²SCAN+SOC single point with band energies, 2 runs (20 atoms, 3×3×3 k-mesh): 1.7 min (bands at 12 k-points) and 23 min (with a search for the band edges over many further k-points) on 16 vCPUs (Intel Xeon).", "Together these used 8.1 vCPU-hours."]}}